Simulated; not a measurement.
{"film": "amorphous In–Ga–Zn oxide (In:Ga:Zn = 2:1:2)", "defect": "one added H", "method": "Plane-wave PAW DFT in VASP 6.6.1, with the potentials In_d, Ga_d_GW, Zn, O and H, at 450 eV, in a periodic amorphous cell of about 72 metal atoms, made self-consistent at the one k-point (¼, ¼, ¼). Each run begins with a rough one in PBEsol, which in a charged cell gives a BRMIX warning, as it starts from neutral atoms. Every run is a single point at a structure that r²SCAN relaxed in our DFT code, in a cell that a learned potential had quenched. A defect's structure is a minimum from a search about one site. It needn't be the lowest there, nor its charge the stable one. The cell has one defect for about 100 O, and a uniform background cancels any charge. Its O are matched to the perfect film's by the least movement, which also names any vacant site, and a distance from the defect is from the nearest of that site and its H. r²SCAN and LAK are meta-GGAs, and HSE06 is a screened hybrid. A quadrupole coupling, as NMR sees it, is C_Q = eQV_zz/h, where V_zz is the largest principal value in size of the electric field gradient at the nucleus, with the atoms at rest and no spin. η is that tensor's asymmetry, from 0 to 1, and near 1 the sign of C_Q means little. Q is 2.85783 for ²H, −25.58 for ¹⁷O, 772 for ¹¹⁵In, 107 for ⁷¹Ga and 122 for ⁶⁷Zn, in mb (Pyykkö, Mol. Phys. 116, 1328, 2018), the last good to 8%. The cores are frozen, so their polarisation is left out. The atoms described are any H, any hydroxyl's O, the nearest metal to any H on metal and, where electrons are trapped, the nearby metal or pair of metals whose spheres gain most s electrons in r²SCAN. Beside an H, those must also match the metals that hold the electrons in our DFT code. If that leaves no O or no metal, the most changed one is added, which is that within 4 Å whose 1s level the defect moves most, up or down. In, Ga and Zn count as bonded to O within 2.65, 2.35 and 2.5 Å, and to H within 2.45, 2.2 and 2.25, and H to O within 1.3.", "film's_making": "The film is modelled by 7 cubic, periodic and stoichiometric cells of 161 atoms, with no surface and no hydrogen of their own. A learned potential cooled each from a melt, at 10 K/ps from 1,900 to 700 K, at no pressure. 1 more of this film's cells was dropped for beginning to crystallise. r²SCAN relaxed the cells to zero pressure, though a cube keeps a shear stress of about 1 GPa, and aged them: it put a vacancy (neutral, and +2) or a proton at each O, or a hydride beside each metal atom, relaxed, undid that and relaxed again, and kept any form that was over 0.04 eV lower with no O–O or metal–metal bond. A wider search can still find lower ones. A sputtered or ALD film isn't made so, and its structure may differ.", "known_errors": "Against PySCF's r²SCAN with all electrons in 11 small molecules, the gradients at In, Ga and Zn were on average 10 to 12% too small with the usual potentials, and 2 to 4% with semicore ones, which free the next s and p shells. With either they were about 4% too small at O, and 3% too large at H. In four cells of amorphous InGaZnO₄, semicore potentials raised In's by 10%, Ga's by 9% and Zn's by 4%. No value here is corrected for that. In five defects' cells with the usual potentials, a cutoff of 600 eV or four k-points moved an element's in r²SCAN by under 1% on average. No larger cell was tried, and no second code has repeated a film.", "lab_check": "Against seven measured couplings of Zn, Ga and O in crystalline oxides and hydroxides, r²SCAN's median miss was 20%, which misses our bar of 15%, LAK's 20% and HSE06's 18%. r²SCAN's were 20 to 26% too small at three Ga, 43% at the one Zn, and up to 17% too large at three O. With semicore potentials, which we tried afterwards, its median miss was 18%. We found none at In or H, or in a film.", "series": "Quadrupole couplings: added H atoms in amorphous In–Ga–Zn oxide (In:Ga:Zn = 2:1:2)", "cell": {"name": "cell 3, site 115", "atoms_with_no_defect": "In28 Ga14 Zn28 O91", "side_Å": 12.62, "film's_density_g/cm³": 6.03}, "charge": "+1", "hydrogen_is": "a hydroxyl", "atoms_within_4_Å_of_the_defect_or_described_below,_by_their_numbers_in_this_cell,_xyz_in_Å": "H 161: 0.00 0.00 0.00; O 120: 0.42 0.40 -0.78; In 2: 0.47 2.53 -0.38; In 17: -1.29 0.29 -2.32; O 105: -1.37 -1.68 -1.55; Zn 59: 2.52 -1.07 -0.06; O 156: -1.22 0.00 2.47; Zn 66: -0.18 -1.57 2.26; O 144: 1.82 -1.16 1.82; O 76: 1.34 2.05 1.54; Zn 51: -0.36 1.76 2.45; O 112: -1.30 2.79 0.86; O 139: -2.92 1.00 -1.03; O 133: -0.29 -3.19 1.11; Zn 50: 2.70 0.57 1.96; In 1: 0.06 -3.27 -0.95; O 115: -0.91 2.52 -2.19; O 121: 2.13 -2.92 -0.45; O 79: 3.18 -0.64 -1.89; O 101: 0.16 -0.21 -3.77; In 18: -3.22 1.79 0.85; O 148: 2.73 2.70 -1.10", "nuclei": [{"nucleus": "²H of atom 161", "is": "a hydroxyl's H", "neighbours_(and_how_many_O_each_metal_has)": "nearest O at 0.969 and 2.67 Å; its O has In at 2.16 Å (6 O), In at 2.31 Å (6 O)", "C_Q_MHz": {"r²SCAN": 0.299, "LAK": 0.299, "HSE06": 0.3}, "η": {"r²SCAN": 0.02, "LAK": 0.02, "HSE06": 0.02}}, {"nucleus": "¹⁷O of atom 120", "is": "a hydroxyl's O", "neighbours_(and_how_many_O_each_metal_has)": "In at 2.16 Å (6 O), In at 2.31 Å (6 O); H at 0.969 Å", "from_the_defect_Å": 0.97, "in_the_perfect_film": "Zn at 1.95 Å (4 O), In at 2.09 Å (6 O), In at 2.20 Å (6 O)", "moved_from_there_Å": 0.25, "in_the_perfect_film_in_r²SCAN": {"C_Q_MHz": 4.9, "η": 0.47}, "C_Q_MHz": {"r²SCAN": -6.64, "LAK": -6.98, "HSE06": -6.61}, "η": {"r²SCAN": 0.18, "LAK": 0.16, "HSE06": 0.18}}, {"nucleus": "¹¹⁵In of atom 2", "is": "the most changed metal within 4 Å", "neighbours": "O at 2.16, 2.16, 2.16, 2.18, 2.27 and 2.38 Å; nearest metal Ga at 2.97 Å", "from_the_defect_Å": 2.6, "in_the_perfect_film": "O at 2.09, 2.17, 2.20, 2.22, 2.28 and 2.40 Å; nearest metal Ga at 3.00 Å", "moved_from_there_Å": 0.12, "in_the_perfect_film_in_r²SCAN": {"C_Q_MHz": 158, "η": 0.94}, "C_Q_MHz": {"r²SCAN": -136, "LAK": -133, "HSE06": -142}, "η": {"r²SCAN": 0.73, "LAK": 0.74, "HSE06": 0.74}}], "other_atoms_within_4_Å": {"columns": "the atom (and its neighbours), its distance from the defect in Å, C_Q in MHz in the perfect film in r²SCAN, the same here in r²SCAN, LAK and HSE06, and η here in r²SCAN", "rows": ["In 17 (6 O) 2.67 -85 143 143 150 0.48", "O 105 (In2Ga) 2.67 5.73 5.79 5.42 6.01 0.11", "Zn 59 (4 O) 2.74 27.6 38.5 39.3 38.9 0.20", "O 156 (Zn3) 2.75 2.92 2.96 2.67 3.15 0.13", "Zn 66 (4 O) 2.76 -23.8 -23.2 -23.4 -24.5 0.58", "O 144 (InZn3) 2.82 -3.55 -3.15 -2.97 -3.37 0.09", "O 76 (InZn3) 2.89 1.09 1.42 1.34 1.52 0.07", "Zn 51 (4 O) 3.04 -22.7 -21.8 -22.1 -22.8 0.88", "O 112 (In3Zn) 3.20 3.32 3.20 2.99 3.38 0.34", "O 139 (In3Zn) 3.25 2.88 3.05 2.79 3.27 0.28", "O 133 (In2Zn) 3.39 4.57 4.59 4.16 4.87 0.34", "Zn 50 (4 O) 3.39 26.4 24.4 24.8 24.9 0.84", "In 1 (6 O) 3.41 120 159 157 168 0.12", "O 115 (In3Ga) 3.46 2.11 1.87 1.81 1.96 0.91", "O 121 (InZn2, was In2Zn2) 3.64 -3.80 -4.53 -4.30 -4.74 0.95", "O 79 (In3Zn) 3.76 -2.14 -1.52 -1.43 -1.68 0.63", "O 101 (In3) 3.78 5.69 5.71 5.27 6.03 0.10", "In 18 (5 O) 3.78 271 248 246 264 0.95", "O 148 (In2GaZn) 4.00 1.10 1.08 1.08 1.06 0.99"]}, "run_times": ["r²SCAN ground state, with core levels and field gradients, in VASP, 2 runs (161 to 162 atoms): 563 to 564 s each on 16 vCPUs (AMD EPYC, Intel Xeon).", "LAK ground state, with core levels and field gradients, in VASP (162 atoms): 686 s on 16 vCPUs (AMD EPYC).", "HSE06 ground state, with core levels and field gradients, in VASP (162 atoms): 2,477 s on 16 vCPUs (Intel Xeon)."]}